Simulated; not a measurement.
{"material": "KTaO₃/K₀.₅Ag₀.₅TaO₃ on SrTiO₃(001)", "family": "junctions of perovskite oxides", "design": {"substrate": "SrTiO3", "face": "001", "first": "KTaO3", "second": "K0.5Ag0.5TaO3"}, "junction": "KTaO₃/K₀.₅Ag₀.₅TaO₃ on SrTiO₃(001)", "structure": "perovskite", "substrate": "SrTiO₃", "face": "(001)", "method": {"program": "dft", "version": "0.2.0 for most permittivities and relaxations of superlattices", "settings": "PAW at 520 eV. Each layer is relaxed in r²SCAN as a strained bulk crystal. Its band edges are those of a dielectric-dependent hybrid, which is PBE0 with its share of exact exchange set once to the inverse of the layer's electronic permittivity in r²SCAN. r²SCAN adds the shifts from a finer k-mesh and from spin–orbit coupling. The potentials at the atoms of an r²SCAN superlattice line up the two layers, whose middles are held while the interfaces relax, and the barriers are the mean of its two interfaces'."}, "check_against_measurements": {"summary": "The barrier for holes was compared with five measured junctions (Schafranek et al., 2011; Treske et al., 2015; Baniecki et al., 2017; Kim et al., 2019; Hoffmann et al., 2026), which are too few for a verdict. Two of the five are photoemission values that their authors think 0.3 and 0.4 eV too small, and two more junctions were left out since laboratories disagree. Its mean error was 0.58 eV in a value, more than the measured values' mean size of 0.34 eV, and 0.43 eV in a change between two junctions, which beats predicting no change (0.73 eV) only through one of the five. Two barriers calculated as 1.1 eV were measured as 0.16 and 0.30 eV, and one calculated as −0.54 eV as 0.15 eV. HSE06, which hadn't been chosen beforehand, did better on the same five, with 0.37 eV in a value and 0.16 eV in a change. The barrier for electrons did worse than predicting no change, with a mean error of 1.2 eV on six junctions, whose values were derived from valence offsets and gaps, or from tunnelling fits that their authors call underestimates (Kim et al., 2017 and 2019; Cho et al., 2021). Alloys and the gaps are unchecked.", "properties": {"barrier for holes": {"bar": "missed, with too few cases, an error in a change of 0.43 eV, against a bar of 0.35 and 0.73 for predicting no change, and an error in a value of 0.58 eV, against a bar of 0.17", "least_change_taken_as_resolved": "0.75 eV"}}, "failed": {"barrier for electrons": "an error in a change of 0.83 eV, against a bar of 0.13 and 0.27 for predicting no change"}}, "warnings": "An alloy is one small ordered cell, the interfaces are undoped, and the atoms don't vibrate. Whether a layer could be grown, or would relax its strain, separate or take another structure, is untested. Each bulk layer keeps a centre of inversion, so a ferroelectric is calculated unpolarised. The superlattice's free planes can polarise. In five junctions with a titanate, barring their moves in the plane changed the r²SCAN line-up by up to 0.05 eV. Relaxed in the DFT code's r²SCAN, eleven alloys' lattice constants lay from 0.1% below to 0.8% above the interpolated ones, so an alloy's strains can be out by that much. Two B cations in equal amounts are in rock-salt order, whose gap may be far from a random alloy's. The layers share an AO plane at one interface and a BO₂ plane at the other, and the barriers are the mean of the two. Those planes leave no charge even where the cations' valences differ, so any electron gas is left out.", "definitions": "The barrier for electrons is the second layer's conduction edge less the first's, and that for holes is the first's valence edge less the second's. Of the four methods, the last is the result, and the only one that the check against measurements speaks of. The substrate only sets the lattice in the plane. Strain is positive under tension, against a lattice that in an alloy is interpolated linearly between calculated ones.", "barriers_from_the_first_layer_into_the_second_eV": {"r²SCAN": {"electrons": 0.13, "holes": -0.393}, "HSE06": {"electrons": 0.132, "holes": -0.287}, "dielectric-dependent hybrid": {"electrons": 0.087, "holes": -0.428}, "that hybrid with spin–orbit coupling": {"electrons": 0.107, "holes": -0.465}}, "calculated_alignment": "staggered (type II)", "layers": [{"material": "KTaO₃", "is_an_ordered_model_of_an_alloy": false, "strains_along_the_cell_vectors_in_the_plane_percent": [-2.11, -2.11], "principal_strains_in_the_plane_percent": [-2.11, -2.11], "strain_along_the_growth_percent": 0.8, "mean_bonds_A": {"Ta–O": 1.972}, "mean_B_O_B_angles_degrees": {"in the plane": 179.8, "across the plane": 180.0}, "electronic_permittivity_r2scan": 4.86, "share_of_exact_exchange": 0.206, "orbitals_of_the_edges_r2scan": {"valence": {"O 2p": 0.999}, "conduction": {"Ta 5d": 1.0}}, "gap_eV": {"r²SCAN": 2.68, "HSE06": 3.64, "dielectric-dependent hybrid": 3.999, "that hybrid with spin–orbit coupling": 3.854}, "structure_before_relaxing_A": {"symbols": ["O", "O", "O", "O", "O", "O", "O", "O", "O", "O", "O", "O", "Ta", "Ta", "Ta", "Ta", "K", "K", "K", "K"], "cell": [[5.524, 0.0, 0.0], [0.0, 5.524, 0.0], [0.0, 0.0, 8.082705]], "positions": [[1.2429, 1.5191, -0.202078], [4.0049, 1.2429, 0.202078], [1.5191, 4.2811, -0.202078], [4.2811, 4.0049, 0.202078], [0.276186, 0.0, 2.020676], [2.485814, 2.762, 2.020676], [1.2429, 1.5191, 4.24343], [4.0049, 1.2429, 3.839274], [1.5191, 4.2811, 4.24343], [4.2811, 4.0049, 3.839274], [-0.276186, 0.0, 6.062029], [3.038186, 2.762, 6.062029], [0.0, 0.0, 0.0], [2.762, 2.762, 0.0], [0.0, 0.0, 4.041352], [2.762, 2.762, 4.041352], [2.762, 0.0, 2.020676], [0.0, 2.762, 2.020676], [2.762, 0.0, 6.062029], [0.0, 2.762, 6.062029]]}, "structure_after_relaxing_A": {"symbols": ["O", "O", "O", "O", "O", "O", "O", "O", "O", "O", "O", "O", "Ta", "Ta", "Ta", "Ta", "K", "K", "K", "K"], "cell": [[5.524, 0.0, 0.0], [0.0, 5.524, 0.0], [0.0, 0.0, 8.043456]], "positions": [[1.378832, 1.383162, 8.042561], [4.140832, 1.378838, 0.000896], [1.383168, 4.145162, 8.042561], [4.145168, 4.140838, 0.000896], [0.00083, 0.000186, 2.010864], [2.76117, 2.762186, 2.010864], [1.378832, 1.383162, 4.022624], [4.140832, 1.378838, 4.020832], [1.383168, 4.145162, 4.022624], [4.145168, 4.140838, 4.020832], [5.52317, -0.000186, 6.032592], [2.76283, 2.761814, 6.032592], [0.0, 0.0, -0.0], [2.762, 2.762, -0.0], [0.0, 0.0, 4.021728], [2.762, 2.762, 4.021728], [2.761977, -3e-06, 2.010864], [2.3e-05, 2.761997, 2.010864], [2.762023, 3e-06, 6.032592], [-2.3e-05, 2.762003, 6.032592]]}}, {"material": "K₀.₅Ag₀.₅TaO₃", "is_an_ordered_model_of_an_alloy": true, "strains_along_the_cell_vectors_in_the_plane_percent": [-1.32, -1.32], "principal_strains_in_the_plane_percent": [-1.32, -1.32], "strain_along_the_growth_percent": 0.89, "mean_bonds_A": {"Ta–O": 1.978}, "mean_B_O_B_angles_degrees": {"in the plane": 167.6, "across the plane": 170.4}, "electronic_permittivity_r2scan": 5.35, "share_of_exact_exchange": 0.187, "orbitals_of_the_edges_r2scan": {"valence": {"O 2p": 0.479, "Ag 4d": 0.52}, "conduction": {"O 2p": 0.009, "Ta 5d": 0.967, "Ag 4d": 0.023}}, "gap_eV": {"r²SCAN": 2.417, "HSE06": 3.485, "dielectric-dependent hybrid": 3.659, "that hybrid with spin–orbit coupling": 3.496}, "structure_before_relaxing_A": {"symbols": ["O", "O", "O", "O", "O", "O", "O", "O", "O", "O", "O", "O", "Ta", "Ta", "Ta", "Ta", "K", "Ag", "K", "Ag"], "cell": [[5.524, 0.0, 0.0], [0.0, 5.524, 0.0], [0.0, 0.0, 7.980465]], "positions": [[1.2429, 1.5191, -0.199506], [4.0049, 1.2429, 0.199506], [1.5191, 4.2811, -0.199506], [4.2811, 4.0049, 0.199506], [0.276208, 0.0, 1.995116], [2.485792, 2.762, 1.995116], [1.2429, 1.5191, 4.189738], [4.0049, 1.2429, 3.790727], [1.5191, 4.2811, 4.189738], [4.2811, 4.0049, 3.790727], [-0.276208, 0.0, 5.985349], [3.038208, 2.762, 5.985349], [0.0, 0.0, 0.0], [2.762, 2.762, 0.0], [0.0, 0.0, 3.990232], [2.762, 2.762, 3.990232], [2.762, 0.0, 1.995116], [0.0, 2.762, 1.995116], [2.762, 0.0, 5.985349], [0.0, 2.762, 5.985349]]}, "structure_after_relaxing_A": {"symbols": ["O", "O", "O", "O", "O", "O", "O", "O", "O", "O", "O", "O", "Ta", "Ta", "Ta", "Ta", "K", "Ag", "K", "Ag"], "cell": [[5.524, 0.0, 0.0], [0.0, 5.524, 0.0], [0.0, 0.0, 7.987172]], "positions": [[1.25953, 1.502472, 7.810759], [4.018122, 1.256121, 0.000107], [1.505878, 4.267879, 7.987065], [4.26447, 4.021528, 0.176414], [0.088741, 0.142979, 1.996793], [2.618862, 2.673316, 1.996793], [1.25953, 1.502472, 4.17], [4.018122, 1.256121, 3.993479], [1.505878, 4.267879, 3.993693], [4.26447, 4.021528, 3.817173], [5.435259, -0.142979, 5.990379], [2.905138, 2.850684, 5.990379], [0.0, 0.0, -0.0], [2.762, 2.762, -0.0], [0.0, 0.0, 3.993586], [2.762, 2.762, 3.993586], [2.783319, -0.021387, 1.996793], [0.015, 2.747021, 1.996793], [2.740681, 0.021387, 5.990379], [-0.015, 2.776979, 5.990379]]}}], "superlattice": {"thicknesses_A": {"K₀.₅Ag₀.₅TaO₃": 22.0, "KTaO₃": 26.1}, "atoms_held": [1, 3, 6, 8, 11, 14, 17, 20, 23, 26, 29, 31, 34, 36, 39, 42, 45, 48, 51, 53, 56, 59, 63, 66, 70, 73, 76, 79, 82, 85, 89, 92, 95, 98, 102, 105, 108, 111, 115, 118], "structure_before_relaxing_A": {"symbols": ["O", "O", "O", "O", "O", "O", "O", "O", "O", "O", "O", "O", "O", "O", "O", "O", "O", "O", "O", "O", "O", "O", "O", "O", "O", "O", "O", "O", "O", "O", "O", "O", "O", "Ta", "Ta", "Ta", "Ta", "Ta", "Ta", "Ta", "Ta", "Ta", "Ta", "Ta", "K", "K", "K", "Ag", "Ag", "Ag", "K", "K", "Ag", "Ag", "Ag", "O", "O", "O", "O", "O", "O", "O", "O", "O", "O", "O", "O", "O", "O", "O", "O", "O", "O", "O", "O", "O", "O", "O", "O", "O", "O", "O", "O", "O", "O", "O", "O", "O", "O", "O", "O", "O", "O", "O", "Ta", "Ta", "Ta", "Ta", "Ta", "Ta", "Ta", "Ta", "Ta", "Ta", "Ta", "Ta", "Ta", "K", "K", "K", "K", "K", "K", "K", "K", "K", "K", "K", "K", "K"], "cell": [[5.524, 0.0, 0.0], [0.0, 5.524, 0.0], [0.0, 0.0, 48.105955]], "positions": [[1.25953, 1.502472, 47.929542], [1.25953, 1.502472, 7.810759], [1.25953, 1.502472, 15.797931], [4.018122, 1.256121, 7.987279], [4.018122, 1.256121, 15.974451], [1.505878, 4.267879, 48.105848], [1.505878, 4.267879, 7.987065], [1.505878, 4.267879, 15.974237], [4.26447, 4.021528, 8.163586], [4.26447, 4.021528, 16.150758], [0.088741, 0.142979, 1.996793], [0.088741, 0.142979, 9.983965], [0.088741, 0.142979, 17.971137], [2.618862, 2.673316, 1.996793], [2.618862, 2.673316, 9.983965], [2.618862, 2.673316, 17.971137], [1.25953, 1.502472, 4.17], [1.25953, 1.502472, 12.157172], [1.25953, 1.502472, 20.144344], [4.018122, 1.256121, 3.993479], [4.018122, 1.256121, 11.980651], [4.018122, 1.256121, 19.967823], [1.505878, 4.267879, 3.993693], [1.505878, 4.267879, 11.980865], [1.505878, 4.267879, 19.968037], [4.26447, 4.021528, 3.817173], [4.26447, 4.021528, 11.804345], [4.26447, 4.021528, 19.791517], [5.435259, 5.381021, 5.990379], [5.435259, 5.381021, 13.977551], [2.905138, 2.850684, 5.990379], [2.905138, 2.850684, 13.977551], [2.905138, 2.850684, 21.964723], [0.0, 0.0, -0.0], [0.0, 0.0, 7.987172], [0.0, 0.0, 15.974344], [2.762, 2.762, 7.987172], [2.762, 2.762, 15.974344], [0.0, 0.0, 3.993586], [0.0, 0.0, 11.980758], [0.0, 0.0, 19.96793], [2.762, 2.762, 3.993586], [2.762, 2.762, 11.980758], [2.762, 2.762, 19.96793], [2.783319, 5.502613, 1.996793], [2.783319, 5.502613, 9.983965], [2.783319, 5.502613, 17.971137], [0.015, 2.747021, 1.996793], [0.015, 2.747021, 9.983965], [0.015, 2.747021, 17.971137], [2.740681, 0.021387, 5.990379], [2.740681, 0.021387, 13.977551], [5.509, 2.776979, 5.990379], [5.509, 2.776979, 13.977551], [5.509, 2.776979, 21.964723], [1.378832, 1.383162, 23.974692], [1.378832, 1.383162, 32.018148], [1.378832, 1.383162, 40.061604], [4.140832, 1.378838, 23.976483], [4.140832, 1.378838, 32.019939], [4.140832, 1.378838, 40.063395], [4.140832, 1.378838, 0.000896], [1.383168, 4.145162, 23.974692], [1.383168, 4.145162, 32.018148], [1.383168, 4.145162, 40.061604], [4.145168, 4.140838, 23.976483], [4.145168, 4.140838, 32.019939], [4.145168, 4.140838, 40.063395], [4.145168, 4.140838, 0.000896], [0.00083, 0.000186, 25.986451], [0.00083, 0.000186, 34.029907], [0.00083, 0.000186, 42.073363], [2.76117, 2.762186, 25.986451], [2.76117, 2.762186, 34.029907], [2.76117, 2.762186, 42.073363], [1.378832, 1.383162, 27.998211], [1.378832, 1.383162, 36.041667], [1.378832, 1.383162, 44.085123], [4.140832, 1.378838, 27.996419], [4.140832, 1.378838, 36.039875], [4.140832, 1.378838, 44.083331], [1.383168, 4.145162, 27.998211], [1.383168, 4.145162, 36.041667], [1.383168, 4.145162, 44.085123], [4.145168, 4.140838, 27.996419], [4.145168, 4.140838, 36.039875], [4.145168, 4.140838, 44.083331], [5.52317, 5.523814, 21.964723], [5.52317, 5.523814, 30.008179], [5.52317, 5.523814, 38.051635], [5.52317, 5.523814, 46.095091], [2.76283, 2.761814, 30.008179], [2.76283, 2.761814, 38.051635], [2.76283, 2.761814, 46.095091], [0.0, 0.0, 23.975587], [0.0, 0.0, 32.019043], [0.0, 0.0, 40.062499], [2.762, 2.762, 23.975587], [2.762, 2.762, 32.019043], [2.762, 2.762, 40.062499], [2.762, 2.762, -0.0], [0.0, 0.0, 27.997315], [0.0, 0.0, 36.040771], [0.0, 0.0, 44.084227], [2.762, 2.762, 27.997315], [2.762, 2.762, 36.040771], [2.762, 2.762, 44.084227], [2.761977, 5.523997, 25.986451], [2.761977, 5.523997, 34.029907], [2.761977, 5.523997, 42.073363], [2.3e-05, 2.761997, 25.986451], [2.3e-05, 2.761997, 34.029907], [2.3e-05, 2.761997, 42.073363], [2.762023, 3e-06, 21.964723], [2.762023, 3e-06, 30.008179], [2.762023, 3e-06, 38.051635], [2.762023, 3e-06, 46.095091], [5.523977, 2.762003, 30.008179], [5.523977, 2.762003, 38.051635], [5.523977, 2.762003, 46.095091]]}, "structure_after_relaxing_A": {"symbols": ["O", "O", "O", "O", "O", "O", "O", "O", "O", "O", "O", "O", "O", "O", "O", "O", "O", "O", "O", "O", "O", "O", "O", "O", "O", "O", "O", "O", "O", "O", "O", "O", "O", "Ta", "Ta", "Ta", "Ta", "Ta", "Ta", "Ta", "Ta", "Ta", "Ta", "Ta", "K", "K", "K", "Ag", "Ag", "Ag", "K", "K", "Ag", "Ag", "Ag", "O", "O", "O", "O", "O", "O", "O", "O", "O", "O", "O", "O", "O", "O", "O", "O", "O", "O", "O", "O", "O", "O", "O", "O", "O", "O", "O", "O", "O", "O", "O", "O", "O", "O", "O", "O", "O", "O", "O", "Ta", "Ta", "Ta", "Ta", "Ta", "Ta", "Ta", "Ta", "Ta", "Ta", "Ta", "Ta", "Ta", "K", "K", "K", "K", "K", "K", "K", "K", "K", "K", "K", "K", "K"], "cell": [[5.524, 0.0, 0.0], [0.0, 5.524, 0.0], [0.0, 0.0, 48.105955]], "positions": [[1.403548, 1.358351, 48.038427], [1.25953, 1.502472, 7.810759], [1.259221, 1.501842, 15.810156], [4.018122, 1.256121, 7.987279], [4.017174, 1.253307, 15.974499], [1.373941, 4.132877, 48.096353], [1.505878, 4.267879, 7.987065], [1.507828, 4.267939, 15.974214], [4.26447, 4.021528, 8.163586], [4.267703, 4.017236, 16.141718], [0.0504, 0.079788, 1.996237], [0.088741, 0.142979, 9.983965], [0.074507, 0.122332, 17.973034], [2.68232, 2.71096, 1.996203], [2.618862, 2.673316, 9.983965], [2.637435, 2.685329, 17.973003], [1.255229, 1.506095, 4.127099], [1.25953, 1.502472, 12.157172], [1.243853, 1.515151, 20.102614], [4.011837, 1.242651, 3.990659], [4.018122, 1.256121, 11.980651], [4.006748, 1.248403, 19.975569], [1.518252, 4.273061, 3.990614], [1.505878, 4.267879, 11.980865], [1.511969, 4.277555, 19.975013], [4.281405, 4.003929, 3.856645], [4.26447, 4.021528, 11.804345], [4.268834, 4.014265, 19.841997], [5.444603, 5.392035, 5.990809], [5.435259, 5.381021, 13.977551], [2.893761, 2.841042, 5.990755], [2.905138, 2.850684, 13.977551], [2.840171, 2.809142, 21.970819], [0.005861, 0.000619, -0.004281], [0.0, 0.0, 7.987172], [-0.001371, -0.002128, 15.975246], [2.762, 2.762, 7.987172], [2.762812, 2.762211, 15.975155], [-0.002174, -0.004719, 3.99334], [0.0, 0.0, 11.980758], [0.000652, -0.000941, 19.972116], [2.766523, 2.763778, 3.993359], [2.762, 2.762, 11.980758], [2.756418, 2.756244, 19.97237], [2.773854, 5.511028, 1.973346], [2.783319, 5.502613, 9.983965], [2.781487, 5.502194, 17.974401], [0.012859, 2.747557, 1.993493], [0.015, 2.747021, 9.983965], [0.011215, 2.746836, 17.975373], [2.741206, 0.0204, 5.989484], [2.740681, 0.021387, 13.977551], [5.513238, 2.772454, 5.98993], [5.509, 2.776979, 13.977551], [5.507425, 2.768224, 21.970207], [1.345893, 1.41343, 23.914065], [1.378832, 1.383162, 32.018148], [1.38099, 1.380674, 40.059139], [4.115358, 1.356848, 23.986155], [4.140832, 1.378838, 32.019939], [4.142957, 1.380837, 40.06215], [4.153406, 1.388516, -0.009702], [1.403153, 4.168785, 23.986711], [1.383168, 4.145162, 32.018148], [1.380801, 4.142695, 40.061528], [4.151226, 4.131994, 24.0283], [4.145168, 4.140838, 32.019939], [4.142835, 4.142839, 40.064429], [4.141862, 4.144314, 0.042489], [0.016981, 0.015032, 25.984295], [0.00083, 0.000186, 34.029907], [0.003532, 0.003363, 42.07177], [2.744654, 2.742675, 25.984074], [2.76117, 2.762186, 34.029907], [2.757934, 2.758092, 42.071752], [1.381702, 1.378915, 28.008439], [1.378832, 1.383162, 36.041667], [1.38028, 1.381005, 44.093961], [4.143832, 1.381028, 27.996528], [4.140832, 1.378838, 36.039875], [4.142205, 1.380007, 44.081769], [1.3796, 4.140723, 27.996891], [1.383168, 4.145162, 36.041667], [1.381261, 4.143074, 44.081826], [4.141594, 4.142918, 27.98286], [4.145168, 4.140838, 36.039875], [4.143543, 4.141743, 44.068725], [5.474254, 5.442092, 21.970734], [5.520459, 5.520587, 30.007255], [5.52317, 5.523814, 38.051635], [5.506453, 5.508302, 46.091716], [2.76523, 2.764203, 30.007228], [2.76283, 2.761814, 38.051635], [2.777275, 2.779228, 46.091638], [-0.006575, -0.005607, 23.972169], [0.0, 0.0, 32.019043], [0.000108, 6.2e-05, 40.061727], [2.763024, 2.764581, 23.972595], [2.762, 2.762, 32.019043], [2.761687, 2.761552, 40.061765], [2.759635, 2.754297, -0.004241], [0.000508, 2.6e-05, 27.995673], [0.0, 0.0, 36.040771], [-0.000809, -0.001791, 44.081756], [2.760482, 2.759925, 27.99603], [2.762, 2.762, 36.040771], [2.762873, 2.761922, 44.081844], [2.761081, 5.522514, 25.988848], [2.761977, 5.523997, 34.029907], [2.76191, 5.523484, 42.071477], [-0.001878, 2.761178, 25.981427], [2.3e-05, 2.761997, 34.029907], [-0.000239, 2.761564, 42.071713], [2.748377, 0.009933, 21.993364], [2.761959, -0.000758, 30.00738], [2.762023, 3e-06, 38.051635], [2.763613, -0.002838, 46.087578], [5.52365, 2.761642, 30.007103], [5.523977, 2.762003, 38.051635], [5.524804, 2.760075, 46.094159]]}}, "run_times": ["r²SCAN relaxation of a strained layer in the DFT code, 4 runs (20 atoms): 23 to 45 s each on 16 vCPUs (AMD EPYC).", "r²SCAN bands and permittivity of a strained layer in the DFT code, 2 runs (20 atoms): 101 to 114 s each on 16 vCPUs (AMD EPYC, Intel Xeon).", "r²SCAN, HSE06, dielectric-dependent hybrid and spin–orbit levels of a strained layer in the DFT code, 2 runs (20 atoms): 95 to 190 s each on 16 vCPUs (AMD EPYC, Intel Xeon).", "r²SCAN relaxation of the superlattice (120 atoms): 236 s on 16 vCPUs (Intel Xeon)."]}